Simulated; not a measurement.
{"series": "Core levels of the products of the adsorption of compounds of Hf on amorphous Si₃N₄ with 4.3 NH₂ and 4.3 NH per nm²", "what_changes": "the ligands", "about": "These values are gathered from the members' own records, and the series may have further members that aren't given here. A pair of members is compared in the methods that have both. The methods disagree on it if two put it in opposite orders, each by more than any stated margin, and it's otherwise too close to tell if one is within that margin. Signs are counted likewise. A percentage is null where the mean size is within the margin. Agreement between methods doesn't show that they're right.", "quantities": [{"quantity": "Hf 4f7/2 binding energy from the clean face's vacuum level, in eV", "methods_and_checks": ["Plane-wave PAW DFT in VASP 6.6.1, as the difference of total energies with and without a core hole, corrected on a surface for the hole's periodic images. Each functional takes the same structure, which r²SCAN+rVV10 in our DFT code relaxed, mostly from a learned potential's proposal. Each element's binding energies are tied to one measured line, so the functionals' agreement on their size shows little, and it's their changes between members that test them. The runs have a frozen core, and on our test molecules r²SCAN's 2p shifts of Al, Si, P and S were on average 6 to 7% larger than all-electron PySCF's, by up to 0.6 eV, and some metals' were off by as large a share or more. A small shift whose initial- and final-state parts nearly cancel can be off by a larger one. A member with unlike atoms of an element gives the sort that its note names. Unless the quantity names an element, that atom can be of another element from one member to the next, as the one that binds comes first. Outside metals each face has its own zero, its vacuum level, so a change of binding energy between faces includes that of their potentials, and spectra wouldn't show it as it stands. Members can differ in their site and coverage, and their own records have the known errors."], "members": [{"member": "HfBr4", "note": "4f7/2 of Hf in Br3Hf, bonded to 3 Br, and to 2 N of the surface; its own record has a doubt; its sort is unchecked against measurements. Its energy was slow to settle, probably as electrons drifted into a level that the hole pulls down, so every functional's value may include some or all of that transfer.", "r²SCAN": 20.99, "HSE06": 21.02, "PBEsol": 20.61}, {"member": "HfI4", "note": "4f7/2 of Hf in HfI3, bonded to 3 I, and to 3 N of the surface; its own record has a doubt; its sort is unchecked against measurements", "r²SCAN": 20.3, "HSE06": 20.34, "PBEsol": 19.96}], "agreement": {"margin": 0.1, "all methods": {"on_each_member's_sign": {"agree": 2, "disagree": 0}, "on_each_pair's_order": {"agree": 1, "disagree": 0}}, "HSE06 against r²SCAN": {"on_each_member's_sign": {"agree": 2, "disagree": 0}, "on_each_pair's_order": {"agree": 1, "disagree": 0}, "mean_difference": 0.035, "mean_absolute_difference_as_percent_of_the_mean_size": 0.2, "mean_absolute_difference_in_changes_between_members_as_percent_of_their_mean_size": 1.4}, "PBEsol against r²SCAN": {"on_each_member's_sign": {"agree": 2, "disagree": 0}, "on_each_pair's_order": {"agree": 1, "disagree": 0}, "mean_difference": -0.36, "mean_absolute_difference_as_percent_of_the_mean_size": 1.7, "mean_absolute_difference_in_changes_between_members_as_percent_of_their_mean_size": 5.8}}}, {"quantity": "shift of the named atom's line from the free molecule's, in eV", "methods_and_checks": ["Plane-wave PAW DFT in VASP 6.6.1, as the difference of total energies with and without a core hole, corrected on a surface for the hole's periodic images. Each functional takes the same structure, which r²SCAN+rVV10 in our DFT code relaxed, mostly from a learned potential's proposal. Each element's binding energies are tied to one measured line, so the functionals' agreement on their size shows little, and it's their changes between members that test them. The runs have a frozen core, and on our test molecules r²SCAN's 2p shifts of Al, Si, P and S were on average 6 to 7% larger than all-electron PySCF's, by up to 0.6 eV, and some metals' were off by as large a share or more. A small shift whose initial- and final-state parts nearly cancel can be off by a larger one. A member with unlike atoms of an element gives the sort that its note names. Unless the quantity names an element, that atom can be of another element from one member to the next, as the one that binds comes first. Outside metals each face has its own zero, its vacuum level, so a change of binding energy between faces includes that of their potentials, and spectra wouldn't show it as it stands. Members can differ in their site and coverage, and their own records have the known errors."], "members": [{"member": "HfBr4", "note": "4f7/2 of Hf in Br3Hf, bonded to 3 Br, and to 2 N of the surface; counted from free HfBr4's Hf bonded to 4 Br; its own record has a doubt; its sort is unchecked against measurements. Its energy was slow to settle, probably as electrons drifted into a level that the hole pulls down, so every functional's value may include some or all of that transfer.", "r²SCAN": -2.89, "HSE06": -2.86, "PBEsol": -2.89}, {"member": "HfI4", "note": "4f7/2 of Hf in HfI3, bonded to 3 I, and to 3 N of the surface; counted from free HfI4's Hf bonded to 4 I; its own record has a doubt; its sort is unchecked against measurements", "r²SCAN": -2.99, "HSE06": -2.99, "PBEsol": -3.0}], "agreement": {"margin": 0.1, "all methods": {"on_each_member's_sign": {"agree": 2, "disagree": 0}, "on_each_pair's_order": {"agree": 0, "disagree": 0, "too_close_to_tell": 1}}, "HSE06 against r²SCAN": {"on_each_member's_sign": {"agree": 2, "disagree": 0}, "on_each_pair's_order": {"agree": 0, "disagree": 0, "too_close_to_tell": 1}, "mean_difference": 0.015, "mean_absolute_difference_as_percent_of_the_mean_size": 0.5, "mean_absolute_difference_in_changes_between_members_as_percent_of_their_mean_size": 30.0}, "PBEsol against r²SCAN": {"on_each_member's_sign": {"agree": 2, "disagree": 0}, "on_each_pair's_order": {"agree": 0, "disagree": 0, "too_close_to_tell": 1}, "mean_difference": -0.005, "mean_absolute_difference_as_percent_of_the_mean_size": 0.2, "mean_absolute_difference_in_changes_between_members_as_percent_of_their_mean_size": 10.0}}}, {"quantity": "shift from the substrate's own line, of a surface atom that the species has changed, in eV", "methods_and_checks": ["Plane-wave PAW DFT in VASP 6.6.1, as the difference of total energies with and without a core hole, corrected on a surface for the hole's periodic images. Each functional takes the same structure, which r²SCAN+rVV10 in our DFT code relaxed, mostly from a learned potential's proposal. Each element's binding energies are tied to one measured line, so the functionals' agreement on their size shows little, and it's their changes between members that test them. The runs have a frozen core, and on our test molecules r²SCAN's 2p shifts of Al, Si, P and S were on average 6 to 7% larger than all-electron PySCF's, by up to 0.6 eV, and some metals' were off by as large a share or more. A small shift whose initial- and final-state parts nearly cancel can be off by a larger one. A member with unlike atoms of an element gives the sort that its note names. Unless the quantity names an element, that atom can be of another element from one member to the next, as the one that binds comes first. Outside metals each face has its own zero, its vacuum level, so a change of binding energy between faces includes that of their potentials, and spectra wouldn't show it as it stands. Members can differ in their site and coverage, and their own records have the known errors."], "members": [{"member": "HfBr4", "note": "1s of surface N bonded to H and 2 Si, and to Hf of the species; its sort is unchecked against measurements", "r²SCAN": 1.06, "HSE06": 1.08, "PBEsol": 0.98}, {"member": "HfI4", "note": "2p3/2 of surface Si bonded to 3 N, and to I of the species; its own record has a doubt; its sort is unchecked against measurements", "r²SCAN": 0.54, "HSE06": 0.61, "PBEsol": 0.52}], "agreement": {"margin": 0.1, "all methods": {"on_each_member's_sign": {"agree": 2, "disagree": 0}, "on_each_pair's_order": {"agree": 1, "disagree": 0}}, "HSE06 against r²SCAN": {"on_each_member's_sign": {"agree": 2, "disagree": 0}, "on_each_pair's_order": {"agree": 1, "disagree": 0}, "mean_difference": 0.045, "mean_absolute_difference_as_percent_of_the_mean_size": 5.6, "mean_absolute_difference_in_changes_between_members_as_percent_of_their_mean_size": 9.6}, "PBEsol against r²SCAN": {"on_each_member's_sign": {"agree": 2, "disagree": 0}, "on_each_pair's_order": {"agree": 1, "disagree": 0}, "mean_difference": -0.05, "mean_absolute_difference_as_percent_of_the_mean_size": 6.3, "mean_absolute_difference_in_changes_between_members_as_percent_of_their_mean_size": 11.5}}}]}